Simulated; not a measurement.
{"formula": "SrIrPdSi2", "space_group": "I-4m2", "property": "orbital make-up of the electronic states", "method": {"name": "r²SCAN, with Löwdin's projections of the states", "program": "our DFT code", "known_error": "In our tests on 61 crystals, our DFT code and VASP agreed within 0.05 eV on a centre and 1 point on a share nine times in ten, but another choice of orbitals often changes a share by 10 to 60% of itself, and typically moves a centre by 0.1 eV, or by 0.3 for an early metal's d and 0.7 for a metal's p."}, "notes": ["Our DFT code projects the states on free atoms' orbitals, made orthogonal by Löwdin's method, and our own script averages over energy, so counts and shares are approximate.", "A shell's centre is the mean energy of the middle 80% of its filled states, over all its element's atoms, and its marks are the means around their 10% and 90% points. Its count includes its share of the bonds, so a formally empty shell has one too.", "Energies are from the Fermi level, and states are counted down to −12 eV, or −17 for Si 3p. A shell may have gaps between its marks, so its centre is a mean and needn't be a level. Weight in a distant band can pull a mark far out, and the centre too.", "Densities of states are of both spins, and are converged to about 5%, except beside narrow peaks and in dips. Those at the Fermi level are averaged over about 0.1 eV, so beside a steep edge they take in its tail.", "The rest of the states lies in shells that aren't named, such as most elements' outer s, or in no orbital, as between the atoms. Most metals' empty p shells aren't projected on, so their neighbours' counts and shares take in part of that weight.", "The empty d shell of Sr is projected on for the shares, and not for the counts.", "The d shell of Sr is wide enough to take in part of the neighbours' states, so its weight at the Fermi level can be too high.", "These states are calculated without spin–orbit coupling, which would split Ir 5d."], "values": {"filled_shells": {"Ir 5d": {"electrons_per_atom": 8.2, "centre_eV": -3.41, "lower_mark_eV": -5.8, "upper_mark_eV": -1.4}, "Pd 4d": {"electrons_per_atom": 9.3, "centre_eV": -4.33, "lower_mark_eV": -6.1, "upper_mark_eV": -2.5}, "Si 3p": {"electrons_per_atom": 3.0, "centre_eV": -3.8, "lower_mark_eV": -6.4, "upper_mark_eV": -0.8}}, "states_at_the_fermi_level_per_eV_per_atom": 0.57, "mean_states_per_eV_per_atom_in_ranges_from_the_fermi_level": {"−1.5 to 0 eV": 0.41, "−0.3 to 0 eV": 0.51, "0 to 0.3 eV": 0.52, "0 to 1.5 eV": 0.46}, "shares_at_the_fermi_level_percent": {"Ir 5d": 29, "Si 3p": 28, "Pd 4d": 16, "Sr 4d": 14, "the rest": 13}, "states_at_the_fermi_level_per_eV_per_atom_of_its_element": {"Sr 4d": 0.41, "Ir 5d": 0.82, "Pd 4d": 0.45, "Si 3p": 0.4}}, "structure": {"cell": {"a": 4.183, "c": 10.357}, "sites": [["Sr", "2a", 0, 0, 0], ["Ir", "2c", 0, 0.5, 0.25], ["Pd", "2d", 0, 0.5, 0.75], ["Si", "4e", 0, 0, 0.3698]], "relaxed_in": "r²SCAN", "starting_structure": "a calculated one from the Open Quantum Materials Database"}, "ground_state": {"method": "r²SCAN", "program": "our DFT code", "energy_above_hull_meV_per_atom": 52, "magnetic_order": "none"}, "notes_on_the_results": {"notes": ["Within 1.5 eV of the Fermi level the density of states, per eV and atom and averaged over about 0.1 eV, is highest (0.61) at −1.15 eV. It stays above half of that from −1.38 to −0.73 eV. Within 1.5 eV of the Fermi level it is lowest (0.22) at the lower end of that range."]}, "run_times": {"this_property": ["Our DFT code, r²SCAN single point with density of states, 2 runs (5 atoms, 9×9×9 k-mesh, 17×17×17 k-mesh for the density of states): 38 to 42 s each on 4 vCPUs (AMD EPYC).", "Of these, the runs added for the analysis of the shells (methods run: r²SCAN) used 2.5 vCPU-minutes.", "Of these, the runs added for the analysis of the Fermi level (methods run: r²SCAN) used 2.8 vCPU-minutes.", "A calculation may also rest on runs that weren't added for it."]}}